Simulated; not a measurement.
{"formula": "ZrAuIn2", "space_group": "P4/mmm", "property": "Mössbauer parameters", "of": {"nucleus": "197Au"}, "method": {"name": "r²SCAN", "program": "dft", "known_error": "Those of linear gold(I) were 11 to 38% too small, and those of square-planar gold(III) up to 1.9 mm/s off, most of all where the measured one is near zero."}, "notes": ["Spin–orbit coupling is left out, which can move the gradients at and beside Au and In. In our tests it moved some heavy elements' by next to nothing, and Bi's in Bi₂Se₃ by over half.", "The line was fitted to shifts from −1.47 to +2.45 mm/s, so one outside that range may be further off."], "structure": {"cell": {"a": 4.409, "c": 4.233}, "sites": [["Zr", "1a", 0, 0, 0], ["Au", "1c", 0.5, 0.5, 0], ["In", "2e", 0, 0.5, 0.5]], "relaxed_in": "r²SCAN", "starting_structure": "a calculated one from the Alexandria database"}, "values": {"sites": {"Au": {"isomer_shift_mm_per_s": null, "quadrupole_splitting_mm_per_s": 1.94, "Vzz_1e21_V_per_m2": 18.3, "asymmetry": 0, "Vzz_axis": "along c"}}}, "ground_state": {"method": "r²SCAN", "program": "dft", "energy_above_hull_meV_per_atom": 39, "magnetic_order": "none"}, "notes_on_the_results": {"notes": ["The parameters are for atoms at rest. Velocities are for the γ ray of 77.3 keV. The splitting has the sign of eQVzz, for the ground level's tabulated quadrupole moment Q of +547 mb (Stone, IAEA, INDC(NDS)-0833, 2021).", "At Au the isomer shift comes out as +2.86 mm/s.", "By Löwdin's projections in the DFT code, Au's d orbitals hold 9.62 electrons, and dxy + dx²−y² − (dxz + dyz)/2 − dz² is −0.03, with z along the axis of Vzz. These counts move charge from anions to cations, so they compare only between sites with like neighbours, and to about 0.03 electron. A positive imbalance makes Vzz more positive, but uneven p orbitals, which aren't counted, often outweigh it.", "The isomer shift is against a source in Pt, from the density at the nucleus by a straight line that is fitted to the measured shifts of 12 sites. It misses those by nearly a fifth of their range, so the shift isn't given as a value."]}, "run_times": {"this_property": ["r²SCAN single point with electric field gradients (4 atoms, 11,664 k-points): 69 s on 4 vCPUs (Intel Xeon).", "r²SCAN single point with electric field gradients on a coarser k-mesh as a check (4 atoms, 4,732 k-points): 28 s on 4 vCPUs (Intel Xeon).", "r²SCAN single point (4 atoms, 2,592 k-points): 17 s on 4 vCPUs (AMD EPYC).", "Together these used 7.6 vCPU-minutes."]}}